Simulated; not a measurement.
{"formula": "KNaCeCl6", "space_group": "P-31c", "property": "refractive index and optical absorption", "method": {"name": "r²SCAN+rVV10 by independent particles, moved to HSE06's gap, without excitons, local fields, phonons or spin–orbit coupling", "program": "dft", "known_error": "In our tests on 54 crystals with direct gaps over 1.2 eV, it missed the refractive index measured below the gap by 3% on average, while Abbe numbers were about a quarter too high, and absorption near the edge was often only half the measured."}, "notes": ["r²SCAN+rVV10 misplaces the f levels of Ce, so the transitions from or to them are unreliable.", "The onsets share the error of HSE06's gap. In our three tests on gaps that end in an empty f level, HSE06 without spin–orbit coupling lay 0 to 1.1 eV above the measured optical gap.", "Coordinates of k are in the reciprocal axes of the conventional cell.", "The remaining notes are on the crystal's structure and ground state.", "The gap of a halide in r²SCAN+rVV10 is typically 25 to 35% too narrow, by our tests."], "caution": "Some of these results are doubtful; see the notes after them.", "structure": {"cell": {"a": 7.043, "c": 12.836}, "sites": [["K", "2b", 0, 0, 0], ["Na", "2c", "1/3", "2/3", 0.25], ["Ce", "2d", "2/3", "1/3", 0.25], ["Cl", "12i", 0.0154, 0.3735, 0.6328]], "relaxed_in": "r²SCAN+rVV10", "starting_structure": "a calculated one from the Alexandria database"}, "values": {"refractive_index_at_long_wavelengths": 1.71, "electronic_permittivity": 2.94, "refractive_index_at_589_nm": 1.77, "refractive_index_at_589_nm_by_polarisation": {"across c": 1.78, "along c": 1.76}, "birefringence_at_long_wavelengths": 0.013, "birefringence_at_589_nm": 0.015, "abbe_number": 14, "onset_of_direct_absorption_at_1_per_μm_eV": 3.46, "onset_above_band_gap_eV": 0.15, "onset_of_direct_absorption_at_10_per_μm_eV": 3.49, "direct_absorption_at_589_nm_per_μm": 0, "efficiency_of_an_ideal_solar_cell_0.5_μm_thick_by_direct_absorption_percent": 1.5}, "ground_state": {"method": "r²SCAN+rVV10", "program": "dft", "energy_above_hull_meV_per_atom": 11, "magnetic_order": "none"}, "notes_on_the_results": {"notes": ["Every transition is moved up by 1.36 eV, which makes the least direct gap 3.31 eV, as in HSE06. That is also its band gap.", "The transition across r²SCAN+rVV10's least direct gap, at a point near k = (0.67, −0.33, 0.42), is forbidden or nearly so: its Kane energy 2|p|²/m is under 0.01 eV. The first transition at that point whose mean Kane energy is 1 eV or more lies 1.94 eV higher.", "The polarisations' onsets lie close together: their spread, from where one reaches 1 per μm to where all do, is 0.01 eV.", "Up to 10 eV, the mean ε₂, smoothed by 0.1 eV, has peaks of 2.2 at 3.7 eV, 3.0 at 5.4 eV and 4.3 at 7.9 eV.", "Spin–orbit coupling, which is left out, narrows the band gap by 0.09 eV, and may move the onsets by as much."]}, "run_times": {"this_property": ["HSE06 single point with band energies (18 atoms, 32 k-points, bands at 1 k-point): 1.9 min on 16 vCPUs (Intel Xeon).", "r²SCAN+rVV10 single point with independent-particle optics (18 atoms, 48 k-points, 193 bands, k·p interpolation between the k-points): 52 s on 4 vCPUs (AMD EPYC).", "r²SCAN+rVV10 single point with independent-particle optics (18 atoms, 48 k-points, 1 k-point for the optics, 59 empty bands): 66 s on 4 vCPUs (Intel Xeon).", "Together these used 39 vCPU-minutes."]}}